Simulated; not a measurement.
{"formula": "ScHfNb2C4", "space_group": "R3m", "property": "orbital make-up of the electronic states", "method": {"name": "r²SCAN, with Löwdin's projections of the states", "program": "our DFT code", "known_error": "In our tests on 61 crystals, our DFT code and VASP agreed within 0.05 eV on a centre and 1 point on a share nine times in ten, but another choice of orbitals often changes a share by 10 to 60% of itself, and typically moves a centre by 0.1 eV, or by 0.3 for an early metal's d and 0.7 for a metal's p."}, "notes": ["Our DFT code projects the states on free atoms' orbitals, made orthogonal by Löwdin's method, and our own script averages over energy, so counts and shares are approximate.", "A shell's centre is the mean energy of the middle 80% of its filled states, over all its element's atoms, and its marks are the means around their 10% and 90% points. Its count includes its share of the bonds, so a formally empty shell has one too.", "Energies are from the Fermi level, and states are counted down to −17 eV. A shell may have gaps between its marks, so its centre is a mean and needn't be a level. Weight in a distant band can pull a mark far out, and the centre too.", "Densities of states are of both spins, and are converged to about 5%, except beside narrow peaks and in dips. Those at the Fermi level are averaged over about 0.1 eV, so beside a steep edge they take in its tail.", "The rest of the states lies in shells that aren't named, such as most elements' outer s, or in no orbital, as between the atoms. Most metals' empty p shells aren't projected on, so their neighbours' counts and shares take in part of that weight.", "The d shell of Sc is wide enough to take in part of the neighbours' states, so its weight in the filled states and at the Fermi level can be too high.", "These states are calculated without spin–orbit coupling, which would split Hf 5d."], "structure": {"cell": {"a": 3.22, "c": 31.653}, "sites": [["Sc", "3a", 0, 0, 0], ["Hf", "3a", 0, 0, 0.25], ["Nb", "3a", 0, 0, 0.4983], ["Nb", "3a", 0, 0, 0.7501], ["C", "3a", 0, 0, 0.1246], ["C", "3a", 0, 0, 0.3784], ["C", "3a", 0, 0, 0.6228], ["C", "3a", 0, 0, 0.8714]], "relaxed_in": "r²SCAN", "starting_structure": "a calculated one, made by putting other elements into a structure from the Materials Project or the Crystallography Open Database and relaxing it with the learned potential PET-OMat"}, "values": {"filled_shells": {"Sc 3d": {"electrons_per_atom": 1.8, "centre_eV": null, "lower_mark_eV": null, "upper_mark_eV": -1.0}, "Hf 5d": {"electrons_per_atom": 2.8, "centre_eV": null, "lower_mark_eV": null, "upper_mark_eV": -1.4}, "Nb 4d": {"electrons_per_atom": 3.8, "centre_eV": null, "lower_mark_eV": null, "upper_mark_eV": -1.5}, "C 2p": {"electrons_per_atom": 3.3, "centre_eV": -3.28, "lower_mark_eV": -5.4, "upper_mark_eV": -1.2}}, "states_at_the_fermi_level_per_eV_per_atom": 0.27, "mean_states_per_eV_per_atom_in_ranges_from_the_fermi_level": {"−1.5 to 0 eV": 0.26, "−0.3 to 0 eV": 0.25, "0 to 0.3 eV": 0.26, "0 to 1.5 eV": 0.32}, "shares_at_the_fermi_level_percent": {"Nb 4d": 44, "C 2p": 40, "Sc 3d": 7, "Hf 5d": 5, "the rest": 4}, "states_at_the_fermi_level_per_eV_per_atom_of_its_element": {"Sc 3d": 0.15, "Hf 5d": 0.1, "Nb 4d": 0.47, "C 2p": 0.21}}, "ground_state": {"method": "r²SCAN", "program": "our DFT code", "energy_above_hull_meV_per_atom": 44, "magnetic_order": "none"}, "notes_on_the_results": {"notes": ["Part of Sc 3d lies far down, among the s bands, which pull its lower mark down to −8.7 eV, and can pull its centre too, which comes out at −2.77 eV, so neither is given as a value.", "Part of Hf 5d lies far down, among the s bands, which pull its lower mark down to −10.4 eV, and can pull its centre too, which comes out at −3.90 eV, so neither is given as a value.", "Part of Nb 4d lies far down, among the s bands, which pull its lower mark down to −10.0 eV, and can pull its centre too, which comes out at −4.39 eV, so neither is given as a value.", "Within 1.5 eV of the Fermi level the density of states, per eV and atom and averaged over about 0.1 eV, is highest (0.42) at +1.15 eV. Within 1.5 eV of the Fermi level it is lowest (0.15) at −0.65 eV."]}, "run_times": {"this_property": ["Our DFT code, r²SCAN single point with density of states (8 atoms, 13×13×13 k-mesh, 24×24×24 k-mesh for the density of states): 68 s on 16 vCPUs (AMD EPYC)."]}}